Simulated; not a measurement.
{"formula": "FeF2", "space_group": "P4_2/mnm", "property": "relaxed structure and ground state", "method": {"name": "MS2", "program": "VASP 6.6.1", "in_general": "The crystal is relaxed with density functional theory in VASP, a plane-wave PAW code, using MS2, a meta-GGA functional, with spin. DFT starts from a learned potential's guess (PET-MAD or PET-OMat) where that lies near the starting structure, and from the starting structure too where the guess goes far. A few collinear magnetic orders are tried wherever a moment survives, and the relaxation keeps the starting symmetry unless such an order lowers it. All this is at 0 K, for perfectly ordered crystals, without zero-point energy, spin–orbit coupling, a Hubbard U or long-range dispersion forces. VASP gives the energies, forces and stresses, and our own optimiser moves the atoms and the cell, with the stress corrected for the finite cutoff. In our tests, runs on one structure settled in states up to 0.17 eV per atom apart, and volumes were up to 8% too small."}, "values": {"volume_Å3_per_atom": 12.11, "density_g_per_cm3": 4.29, "formation_energy_eV_per_atom": -2.037, "band_gap_eV": 1.65, "least_direct_gap_eV": 1.66, "magnetic_order": "antiferromagnetic", "net_spin_moment_μB_per_formula_unit": 0.0, "largest_atomic_spin_moment_μB": 3.34}, "structure": {"cell": {"a": 4.67, "c": 3.331}, "sites": [["Fe", "2a", 0, 0, 0], ["F", "4f", 0.3001, 0.3001, 0]], "relaxed_in": "MS2", "starting_structure": "a measured one from the Crystallography Open Database", "before_relaxation": {"space_group": "P4_2/mnm", "cell": {"a": 4.695, "c": 3.31}, "sites": [["Fe", "2a", 0, 0, 0], ["F", "4f", 0.301, 0.301, 0]]}}, "measured": ["Measured at an unlisted temperature: a = 4.695 Å and c = 3.310 Å (Baur and Khan, Acta Crystallographica B, 1971; COD 9007536). The relaxed volume is 0.4% smaller. In the measured cell, the relaxed fractional coordinates put every atom within 0.01 Å of its measured place."], "notes_on_the_results": {"notes": ["Relaxed FeF₂: space group P4_2/mnm, 6 atoms in the primitive cell, 12.11 Å³ per atom, 4.29 g/cm³", "Neighbours: Fe has 6 F (2 at 1.98 and 4 at 2.13 Å) [FeF₆ octahedron, angles 77 to 103°]. F has 3 Fe (1 at 1.98 and 2 at 2.13 Å). The shortest Fe–Fe distance is 3.33 Å.", "Formation energy: −2.037 eV per atom, from ferromagnetic bcc Fe (space group Im-3m) and F₂ molecules.", "Magnetism: antiferromagnetic, with no net moment. Spins are parallel out to 3.33 Å, and opposed in all of the Fe–Fe pairs at 3.70 Å and in none at 4.67 Å. The spins form alternating (100) layers, 2.3 Å apart. The moments within atomic spheres, whose radii are about 0.4 of each atom's shortest bond and so grow with it, are Fe ±3.34 μB.", "This is the lowest state found from nine collinear starts. On the structure relaxed from parallel spins, rougher runs with fewer k-points give the states these energies in meV per Fe, by the share of Fe–Fe pairs that are opposed: this order (none at 3.35 Å, all at 3.70 Å and none at 4.67 Å), −41; none at 3.35 Å, half at 3.70 Å and half at 4.67 Å, −21; half at 3.35 Å, half at 3.70 Å and half at 4.67 Å, −20; all at 3.35 Å, half at 3.70 Å and all at 4.67 Å, −20; parallel, 0. With each relaxed and with the full k-points, this state lies 42 meV per Fe below parallel spins. The list leaves out further states, from −19.4 up.", "Band gap (MS2): 1.65 eV, indirect, from a point near k = (0.5, 0.5, 0.31) to A. The least direct gap is 1.66 eV, at a point near k = (0.38, 0.38, 0.38). Here k is in the reciprocal axes of the conventional cell."]}, "run_times": {"this_calculation": ["VASP, MS2 single point, 14 runs: from 50 s (6 atoms, 54 k-points, light settings) to 13 min (24 atoms, 16 k-points, spin-polarised, light settings) on 4 vCPUs (AMD EPYC), summing to 65 min.", "The learned potential PET-OMat, finite-difference Hessian to precondition DFT's relaxation, 2 runs (6 atoms): 9 s each on 4 vCPUs (AMD EPYC).", "VASP, MS2 relaxation, 2 runs (6 atoms, spin-polarised): 3.2 min (72 k-points, 4 steps) and 4.4 min (300 k-points, 3 steps) on 16 vCPUs.", "VASP, MS2 single point with band energies (6 atoms, 300 k-points, bands at 212 k-points, spin-polarised): 6.6 min on 16 vCPUs (AMD EPYC).", "Together these used 8.1 vCPU-hours."]}}